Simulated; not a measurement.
{"formula": "Ni3IrGe4", "space_group": "Pm", "property": "orbital make-up of the electronic states", "method": {"name": "r²SCAN, with Löwdin's projections of the states", "program": "our DFT code", "known_error": "In our tests on 61 crystals, our DFT code and VASP agreed within 0.05 eV on a centre and 1 point on a share nine times in ten, but another choice of orbitals often changes a share by 10 to 60% of itself, and typically moves a centre by 0.1 eV, or by 0.3 for an early metal's d and 0.7 for a metal's p."}, "notes": ["Our DFT code projects the states on free atoms' orbitals, made orthogonal by Löwdin's method, and our own script averages over energy, so counts and shares are approximate.", "A shell's centre is the mean energy of the middle 80% of its filled states, over all its element's atoms, and its marks are the means around their 10% and 90% points. Its count includes its share of the bonds, so a formally empty shell has one too.", "Energies are from the Fermi level, and states are counted down to −12 eV, or −17 for Ge 4s and Ge 4p. A shell may have gaps between its marks, so its centre is a mean and needn't be a level. Weight in a distant band can pull a mark far out, and the centre too.", "Densities of states are of both spins, and are converged to about 5%, except beside narrow peaks and in dips. Those at the Fermi level are averaged over about 0.1 eV, so beside a steep edge they take in its tail.", "The rest of the states lies in shells that aren't named, such as most elements' outer s, or in no orbital, as between the atoms. Most metals' empty p shells aren't projected on, so their neighbours' counts and shares take in part of that weight.", "These states are calculated without spin–orbit coupling, which would split Ir 5d."], "values": {"filled_shells": {"Ni 3d": {"electrons_per_atom": 8.9, "centre_eV": -2.39, "lower_mark_eV": -4.0, "upper_mark_eV": -1.3}, "Ir 5d": {"electrons_per_atom": 8.1, "centre_eV": -3.41, "lower_mark_eV": -6.4, "upper_mark_eV": -1.1}, "Ge 4s": {"electrons_per_atom": 1.5, "centre_eV": -9.2, "lower_mark_eV": -11.8, "upper_mark_eV": -3.8}, "Ge 4p": {"electrons_per_atom": 2.8, "centre_eV": -4.15, "lower_mark_eV": -8.3, "upper_mark_eV": -1.3}}, "states_at_the_fermi_level_per_eV_per_atom": 0.28, "mean_states_per_eV_per_atom_in_ranges_from_the_fermi_level": {"−1.5 to 0 eV": 0.58, "−0.3 to 0 eV": 0.33, "0 to 0.3 eV": 0.28, "0 to 1.5 eV": 0.33}, "shares_at_the_fermi_level_percent": {"Ni 3d": 44, "Ge 4p": 29, "Ir 5d": 14, "Ge 4s": 8, "the rest": 4}, "states_at_the_fermi_level_per_eV_per_atom_of_its_element": {"Ni 3d": 0.32, "Ir 5d": 0.32, "Ge 4s": 0.044, "Ge 4p": 0.16}}, "structure": {"cell": {"a": 5.359, "b": 3.478, "c": 5.978, "beta": 90.04}, "sites": [["Ni", "1a", 0, 0, 0], ["Ni", "1a", 0.4941, 0, 0.1056], ["Ni", "1b", 0.5046, 0.5, 0.4965], ["Ir", "1b", 0.0031, 0.5, 0.6108], ["Ge", "1a", 0.3173, 0, 0.724], ["Ge", "1a", 0.8056, 0, 0.3761], ["Ge", "1b", 0.1933, 0.5, 0.2166], ["Ge", "1b", 0.6899, 0.5, 0.898]], "relaxed_in": "r²SCAN", "starting_structure": "a calculated one from the Open Quantum Materials Database"}, "ground_state": {"method": "r²SCAN", "program": "our DFT code", "energy_above_hull_meV_per_atom": 8, "magnetic_order": "none"}, "notes_on_the_results": {"notes": ["Within 1.5 eV of the Fermi level the density of states, per eV and atom and averaged over about 0.1 eV, is highest (1.37) at the lower end of that range. Within 1.5 eV of the Fermi level it is lowest (0.27) at +0.10 eV."]}, "run_times": {"this_property": ["Our DFT code, r²SCAN single point with density of states (8 atoms, 420 k-points, 2,508-point k-mesh for the density of states): 54 s on 16 vCPUs (AMD EPYC)."]}}